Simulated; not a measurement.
{"fragment": "star-C4", "formula": "C4", "abbreviations": {"star-C4": "three bare carbon atoms around a fourth, C4"}, "face": "IrAl(110)", "about": "Part of a survey of atoms and small clusters of C, B, Si and P, some with N or O, which a precursor or co-reactant might leave in the thermal atomic layer deposition of IrAl on itself. The slab was cut from the crystal at rev-vdW-DF2's lattice (a = 3.006 Å), and is 6.5 Å thick, with its lowest 50% of atoms held and Al and Ir outermost. In rev-vdW-DF2 it had the lowest surface energy, by only 1 to 3%, of 8 endings of 5 low-index faces that aren't polar, each in its smallest cell, at chemical potentials midway between those of the film's equilibria with its two neighbouring solids. In rev-vdW-DF2's tests of this slab with Cl, CO and an adatom, a finer k-mesh than the energies' moved an energy of adsorption by up to 0.04 eV (2.2%), a wider cell (where the site was the same) by 0.02 eV (1.0%), and more held layers by 0.08 eV (4.1%), where the percentages are of those energies' mean size.", "method": "Plane-wave PAW DFT. rev-vdW-DF2 made the structures and vibrations, from starts that learned potentials proposed, and r²SCAN+rVV10, optB88-vdW and RPBE are single points on those structures. optB88-vdW is close kin to rev-vdW-DF2, so their agreement shows little, and RPBE has no dispersion, so it binds large fragments too weakly. A star marks what is adsorbed. Each fragment is alone in its cell on a clean face, where a film that grows is crowded and rough. Energies are electronic, with no zero-point energy unless they say so. The slab is Al32Ir32, with its lowest 32 atoms held, in a cell of 1.02 nm² by 22.5 Å, with a dipole correction. Its k-mesh is 2×2 shifted for structures and 3×3 for energies, which are extrapolated from a Gaussian smearing of 0.2 eV. Each energy had a search for lower electronic states. rev-vdW-DF2's also tested for a magnet, and the other methods have spin only where it found one. Free molecules and solids were relaxed in rev-vdW-DF2 too, in cells and meshes of their own, and each method has one cutoff for them and the slab. Atoms count as bonded within 1.22 times the sum of their covalent radii plus 0.1 Å, and hollows of different stacking aren't told apart. Wavenumbers are with the slab held still, so by the reduced mass the stretch of a bond to one of its atoms is too low, by up to about half where that atom is much the lighter.", "search": "The learned potential PET-MAD relaxed 112 starts, which were made by docking it at random sites. It then tried 64 changes to the lowest. Another learned potential relaxed 144 more starts. DFT relaxed 3 of the proposed structures.", "known_errors": ["Against 9 binding energies of H, O and small molecules on Ru, Rh and Ir, derived from measurements, the mean absolute error was 0.33 eV (29% of the mean size) in rev-vdW-DF2, 0.49 (43%) in r²SCAN+rVV10, 0.33 (29%) in optB88-vdW and 0.29 (25%) in RPBE. In rev-vdW-DF2, all of them were too strong. RPBE's error is mostly that of NH₃ and two alkanes, which it binds too weakly or not at all. In rev-vdW-DF2, 7 differences between them of over 0.2 eV (0.61 on average) were 25% off, and 100% had the right sign. So rev-vdW-DF2 missed our pass mark (0.2 eV and 25%, with differences under 50% off and 85% right in sign). Trends between faces are barely tested. No measured case had a halogen, a precursor or a large ligand, or was on Mo or a compound.", "No measured case had B, Si, P, a bare cluster or a C–C scission, and the error in an energy of formation grows with each atom.", "A random 75 early fragments were searched again, about three times as hard and from another seed. In rev-vdW-DF2 that found a state over 0.1 eV lower (3% of a mean formation energy) in 6 of them, by at most 0.8 eV. The larger ones among them had had about 50 to 65 starts on PET-MAD, where later ones have 112."], "first_starts_that_became_something_else_on_PET-MAD": {"CCCC*": 27, "cyclo[C(C)CC]*": 15}, "formation_energy_eV": {"reaction": "4 CH4(g) → star-C4* + 8 H2(g)", "rev-vdW-DF2": 9.22, "r²SCAN+rVV10": 9.96, "optB88-vdW": 9.34, "RPBE": 10.38, "range": "1.16 eV, 12% of their mean size (0.74 eV without RPBE)", "signs": "agree"}, "formation_energy_per_atom_eV": {"rev-vdW-DF2": 2.31, "r²SCAN+rVV10": 2.49, "optB88-vdW": 2.33, "RPBE": 2.6}, "in_rev-vdW-DF2": {"bonded": "C to 2 Al and 1 Ir; C to 1 Al; C to 1 Al and 1 Ir; C to 1 Al and 2 Ir", "bonds_to_the_slab_Å": {"C1–Al(s)": [2.0, 2.33], "C1–Ir(s)": [2.02], "C2–Al(s)": [2.07], "C3–Ir(s)": [1.85], "C3–Al(s)": [2.24], "C4–Ir(s)": [2.05, 2.09], "C4–Al(s)": [2.13]}, "own_bonds_Å": {"C1–C2": 1.47, "C2–C3": 1.44, "C2–C4": 1.48}, "bader_charge_e": -1.94, "bader_charges_e": {"C1": -0.83, "C2": -0.2, "C3": -0.41, "C4": -0.5}, "work_function_eV": {"clean": 5.22, "with_it": 5.17}, "d_band_centre_of_the_bonded_atoms_when_clean_eV": -1.69, "largest_move_of_a_slab_atom_Å": 0.49, "poses_and_their_eV_above_it_on_the_structures_mesh": [["C to 2 Al and 1 Ir; C to 1 Al; C to 1 Al and 1 Ir; C to 1 Al and 2 Ir", 0.0], ["C to 1 Al and 1 Ir; C to 1 Al; C to 1 Al and 2 Ir; C to 2 Al and 1 Ir", 0.0], ["C to 2 Al and 1 Ir (×2); C to 1 Al; C to 1 Al and 2 Ir", 0.04]], "structure_Å": "C1 0.00 0.00 1.19; C2 -1.23 -0.71 1.57; C3 -1.02 -2.11 1.33; C4 -2.49 -0.07 1.15; Al(s) -1.37 -0.86 -0.49; Al(s) 0.31 1.78 0.32; Ir(s) 1.23 -0.84 -0.18; Ir(s) -0.55 -3.28 -0.03; Ir(s) -2.43 1.58 -0.12; Ir(s) -3.98 -0.74 -0.10"}, "run_times": ["a search for a fragment's poses with the learned potential PET-MAD (68 atoms): 224 s on 16 vCPUs (AMD EPYC).", "relaxations with a learned potential, and not DFT (68 atoms): 21 s on one shared H100.", "rev-vdW-DF2 relaxation of a slab, 4 runs (64 to 68 atoms): 18 to 154 s each on 16 vCPUs (AMD EPYC, Intel Xeon).", "rev-vdW-DF2 single point on a slab, with a search for lower electronic states, 4 runs (64 to 68 atoms): 18 to 250 s each on 16 vCPUs (AMD EPYC).", "r²SCAN+rVV10 single point on a slab, with a search for lower electronic states, 2 runs (64 to 68 atoms): 67 to 94 s each on 16 vCPUs (AMD EPYC).", "optB88-vdW single point on a slab, with a search for lower electronic states, 2 runs (64 to 68 atoms): 24 to 33 s each on 16 vCPUs (AMD EPYC).", "RPBE single point on a slab, with a search for lower electronic states, 2 runs (64 to 68 atoms): 18 to 27 s each on 16 vCPUs (AMD EPYC).", "rev-vdW-DF2 force constants of an adsorbate by finite differences in the DFT code (68 atoms): 207 s on 16 vCPUs (AMD EPYC)."]}